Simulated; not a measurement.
{"formula": "ZrAu2", "space_group": "I4/mmm", "property": "surface energy and work function", "of": {"face": "(1 1 0)", "termination": "ZrAu2, with ZrAu2 at 2.53 Å beneath it as cut"}, "method": {"name": "r²SCAN on a slab", "program": "dft", "known_error": "In our r²SCAN tests on four faces of Fe and Ni, work functions were 0.25 to 1.0 eV too low, and Fe's mean surface energy matched measurement; other magnets' are untested."}, "notes": ["The slab was started in the crystal's magnetic order, and no other was tried at the face.", "The surface stress is rough: in our test on one face of a metal, it went from 0.8 to 1.9 N/m with the mesh and the thickness.", "The cut breaks 18.0 Zr–Au (2.93 Å), 9.0 Au–Au (2.91 Å) and 9.0 Zr–Zr (3.57 Å) bonds per nm², for the two new faces together.", "The slab is bare and stoichiometric. A learned potential (PET-OMat) chose its cut and starting positions, from which r²SCAN relaxed it. A reconstruction may have been missed, and no other thickness was tried.", "The values leave out spin–orbit coupling."], "caution": "The crystal's structure or ground state is in some doubt; see the notes after the results.", "values": {"surface_energy_J_per_m2": 1.21, "work_function_eV": 4.39, "tensile_surface_stress_averaged_over_directions_N_per_m": 3.3, "outer_atoms_move_out_from_slab_middle_A": {"Zr": -0.01, "Au": 0.01}}, "structure": {"cell": {"a": 3.572, "c": 8.819}, "sites": [["Zr", "2a", 0, 0, 0], ["Au", "4e", 0, 0, 0.3317]], "relaxed_in": "r²SCAN", "starting_structure": "a calculated one from the Materials Project", "slab": {"atoms": 30, "thickness_A": 12.6, "surface_cell": {"a": 5.05, "b": 8.82, "gamma": 90.0}}}, "ground_state": {"method": "r²SCAN", "program": "dft", "energy_above_hull_meV_per_atom": 0, "magnetic_order": "antiferromagnetic", "kind_of_order_is_decided_in_this_method": false}, "notes_on_the_results": {"notes": ["The remaining notes are on the crystal's structure and ground state.", "The magnetic order is undecided, since the lowest states are too close to rank with confidence. DFT often gives a metal weak moments that the real one lacks, so this one's may not be real."]}, "run_times": {"this_property": ["The learned potential PET-OMat, first guess at the structure, which DFT may not use (6 atoms): 9 s on 4 vCPUs (AMD EPYC).", "The learned potential PET-OMat, screening and relaxations of candidate slabs, 3 runs (at most 96 atoms): from 14 s (1 face) to 68 s (12 faces) on 16 vCPUs (Intel Xeon), summing to 1.8 min.", "r²SCAN relaxation in a fixed cell, 6 runs (spin-polarised, cell with vacuum): from 49 s (12 atoms, 121 k-points, 6 steps) to 10 min (48 atoms, 24 k-points, 6 steps) on 16 vCPUs (AMD EPYC), summing to 17 min.", "r²SCAN single point, 9 runs (spin-polarised): from 13 s (6 atoms, 2,048 k-points) to 7.8 min (48 atoms, 48 k-points, cell with vacuum) on 16 vCPUs (AMD EPYC), summing to 15 min.", "Together these used 8.9 vCPU-hours.", "These runs were for 5 cuts of its faces together."]}}